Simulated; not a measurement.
{"material": "amorphous SiO₂/largely crystalline HfO₂ with an oxide layer of 75% Ce and 25% Tc", "family": "dipole layers between amorphous silica and largely crystalline hafnia", "design": {"dopant": "Ce", "codopant": "Tc", "share": 25}, "added_cations_1e14_per_cm2": {"Ce": 5.44, "Tc": 1.81}, "method": "Learned potentials made this structure. NEP89 quenched the two films, and PET-MAD relaxed them, and then, with every mass set to 25 u, melted the middle of the stack at 5000 K, held it at 3200 K for 4.5 ps, cooled it to 1400 K in 9 ps and then to 100 K, and relaxed it. r²SCAN at 500 eV (PAW, Γ point, dipole correction) then relaxed it for up to 12 steps, towards 0.12 eV/Å. Atoms tagged 0 stayed where the potentials put them, and those tagged 2 moved as one body. The undoped stacks' and crystalline oxides' values were calculated beforehand in the DFT code, with the same PAW files. A threshold shift is the vacuum step of a blank, which is the same stack with a layer of HfO₂, less this stack's. In trials with Tc alone, no chain of bonds joined the silica to the hafnia in 8 of 11 cells. The shift of such a cell is that of two separate faces with the oxide between them, and not of a bonded gate stack.", "check_against_measurements": "This method missed its check: for six elements, differences between mean shifts were 0.32 V off, where 0.25 was allowed and predicting no change gives 0.44. That supports a large change's direction, and not its size. The other quantities are unchecked. No measured shift was compared for Ce. No measured shift was compared for Tc.", "limits": "There is no silicon channel, gate metal or fixed charge, and the layer was put at the interface by hand. The potentials have no explicit long-range electrostatics. PET-MAD's energies favour large dipoles more than r²SCAN's do, so it probably exaggerates differences between layers. The slab's free faces can set its gap. The melt's height is fixed by an assumed volume for each oxide, which the added thickness mostly repeats.", "note": "This is one small glass. Its step scatters from glass to glass by 0.6 to 1.2 V, depending on the layer, so only the mean of many is a prediction. A state's shares are as the DFT code divides it among the atoms, and another division would give other shares.", "zero_of_the_shifts": "The blank only adds HfO₂ to HfO₂, which should shift nothing, yet its vacuum step lies 0.26 ± 0.05 V from that of the stack with no layer, for an unknown cause. So the zero of these shifts is unsure by about that much, and those from the blank were mostly more negative than the measured ones.", "threshold_shift_of_all_cells_V": {"mean": -0.52, "standard_error": 0.061, "cells": 114, "mean_from_the_stack_with_no_layer": -0.253}, "r2SCAN": {"vacuum_step_hafnia_less_silica_eV": -1.384, "slab_gap_eV": 1.54, "highest_filled_state_shares": {"O": 0.88, "Si": 0.01, "Hf": 0.02, "Tc": 0.0, "Ce": 0.1}, "lowest_empty_state_shares": {"O": 0.41, "Si": 0.0, "Hf": 0.02, "Tc": 0.43, "Ce": 0.14}, "threshold_shift_V": -0.224, "largest_force_left_eV_per_angstrom": 0.147, "dopants": {"Ce": {"effective_coordination_number": 4.79, "oxygen_bond_angstrom": 2.205, "share_of_its_oxygens_on_Si": 0.38, "share_of_its_oxygens_on_Hf": 0.46}, "Tc": {"effective_coordination_number": 4.03, "oxygen_bond_angstrom": 1.749, "share_of_its_oxygens_on_Si": 0.0, "share_of_its_oxygens_on_Hf": 0.56}}, "Si_O_Si_bridges": 43, "oxygens_on_one_Si": 10, "O_O_bonds": 0}, "structure_from_the_learned_potentials": {"cell_angstrom": [10.5, 10.5, 30.0], "elements": "O O O Si O Si O Si O O O Si Si O Si O Si O O Si O O O Si Si O O O Si Si O Si O Si O Si O Si O Si O O Si O Si O O O O Si O O O O O O O O O O Si O Si O Si O O O O O Si O Hf Hf O Hf O O O O O O Hf O Hf Hf O Hf O Hf O O O O O Hf Hf Hf O O Hf O Hf O O O O Hf Hf O O O Hf O O O Hf O O Hf O O O Hf O O O O O O Hf O Hf O O O Hf O O Hf O O Hf O Tc Ce Ce Ce Ce O O O O O Ce O O O O O O O O O Ce O Tc O O O O", "tags": "111010011010001111101001000000111001010101100100101101010011110010001110222112122122121111221112111212121121212122121122212221212111212212121221111111111111111111111111111", "positions_angstrom": [[2.562, 5.988, 10.075], [2.91, 1.212, 11.969], [4.671, 0.391, 9.974], [3.048, 6.274, 8.566], [5.746, 5.583, 9.75], [3.704, 4.766, 6.1], [3.866, 1.414, 7.611], [8.51, 9.817, 13.053], [5.836, 2.277, 14.383], [5.513, 8.206, 5.486], [6.069, 3.917, 11.768], [8.765, 9.824, 6.419], [5.03, 0.634, 8.428], [2.208, 0.648, 5.662], [3.544, 0.01, 11.085], [9.661, 0.273, 12.361], [5.625, 7.097, 9.143], [8.254, 8.732, 11.869], [8.433, 1.432, 9.982], [8.962, 6.721, 6.61], [3.277, 4.864, 12.433], [8.94, 5.704, 7.889], [10.147, 10.12, 5.574], [2.206, 4.928, 11.242], [7.987, 1.631, 8.405], [7.657, 6.452, 5.639], [0.04, 3.918, 9.047], [5.44, 9.821, 7.536], [5.764, 9.775, 5.929], [8.961, 4.293, 8.686], [8.899, 9.185, 14.478], [7.066, 7.654, 11.747], [1.338, 1.574, 8.89], [3.611, 1.467, 6.011], [2.461, 5.691, 5.498], [5.664, 7.179, 14.614], [8.666, 0.412, 7.608], [9.673, 0.866, 10.846], [1.766, 6.825, 7.744], [1.231, 10.459, 9.142], [6.324, 6.992, 7.683], [8.081, 4.26, 10.027], [4.138, 9.444, 13.844], [6.371, 1.542, 8.478], [6.106, 6.777, 6.078], [10.354, 10.215, 9.948], [8.414, 3.063, 7.756], [5.112, 5.533, 5.675], [2.389, 9.868, 10.104], [1.471, 6.856, 6.135], [6.254, 8.004, 10.349], [1.026, 4.58, 14.621], [4.819, 0.511, 5.334], [0.52, 0.28, 15.093], [8.879, 8.308, 7.015], [2.938, 2.585, 14.966], [3.632, 4.993, 7.721], [3.628, 3.132, 5.688], [4.209, 9.506, 12.2], [0.124, 2.192, 11.113], [6.49, 0.825, 14.546], [6.379, 7.657, 13.204], [1.202, 9.896, 6.081], [1.726, 8.403, 5.601], [6.801, 4.918, 10.789], [1.096, 9.805, 7.685], [4.09, 7.516, 8.764], [7.354, 10.024, 5.602], [1.971, 6.759, 15.927], [2.264, 3.511, 10.419], [0.956, 2.833, 9.827], [10.402, 6.494, 5.868], [3.99, 9.541, 24.232], [9.247, 9.536, 24.244], [5.137, 0.788, 24.666], [8.021, 9.303, 20.446], [8.424, 7.549, 18.69], [0.211, 2.536, 22.848], [9.304, 7.531, 20.933], [5.462, 6.04, 22.847], [5.133, 4.29, 24.661], [9.96, 5.182, 17.175], [3.986, 6.037, 24.231], [7.993, 2.536, 22.661], [9.505, 1.378, 15.892], [1.328, 0.788, 23.13], [9.93, 2.196, 19.91], [5.696, 0.916, 19.275], [6.841, 2.721, 19.009], [0.297, 4.019, 18.74], [0.214, 9.537, 22.849], [7.988, 6.039, 22.66], [1.763, 0.712, 20.814], [2.134, 0.791, 17.233], [7.278, 0.356, 13.196], [1.323, 7.786, 23.126], [7.895, 6.131, 20.45], [2.952, 2.7, 20.59], [6.662, 7.765, 20.922], [2.697, 0.792, 24.605], [2.801, 9.429, 20.468], [10.39, 7.782, 24.659], [2.634, 5.92, 20.501], [5.133, 7.788, 24.663], [7.547, 0.834, 15.789], [7.193, 0.812, 20.848], [7.951, 0.788, 24.623], [2.902, 2.701, 16.95], [3.988, 2.537, 24.234], [3.838, 7.471, 19.946], [2.736, 6.034, 22.642], [3.806, 8.444, 17.112], [1.324, 4.286, 23.127], [2.742, 9.548, 22.644], [9.814, 9.856, 19.856], [5.468, 9.541, 22.852], [8.158, 2.81, 20.566], [9.842, 10.354, 17.275], [2.693, 4.289, 24.6], [9.245, 2.533, 24.244], [0.208, 6.035, 22.844], [4.338, 9.9, 19.274], [7.948, 7.788, 24.617], [6.578, 4.288, 23.143], [10.39, 4.285, 24.662], [6.952, 4.37, 21.124], [2.74, 2.535, 22.643], [1.561, 9.317, 18.858], [2.694, 7.79, 24.595], [5.284, 10.25, 14.672], [0.458, 0.793, 18.813], [1.082, 6.017, 19.19], [9.242, 6.034, 24.243], [10.205, 2.415, 17.429], [7.947, 4.287, 24.617], [7.997, 9.545, 22.661], [0.07, 7.842, 19.338], [10.394, 0.785, 24.664], [1.526, 7.844, 21.014], [6.582, 0.789, 23.146], [6.967, 3.946, 16.596], [5.467, 2.538, 22.853], [6.578, 7.789, 23.144], [6.518, 7.632, 15.954], [5.894, 3.999, 17.865], [1.509, 1.439, 13.657], [5.272, 8.015, 18.385], [4.818, 3.891, 13.546], [1.903, 9.298, 16.439], [6.33, 5.466, 18.771], [7.625, 6.129, 11.572], [2.708, 10.002, 14.343], [0.694, 5.114, 11.839], [7.96, 4.332, 13.943], [8.64, 8.394, 16.507], [9.847, 6.443, 14.957], [1.692, 4.302, 17.084], [6.854, 9.734, 18.767], [4.228, 7.933, 14.417], [1.874, 2.581, 18.899], [0.102, 7.878, 17.205], [9.105, 4.602, 19.796], [4.381, 4.446, 17.133], [1.45, 4.202, 21.036], [9.568, 4.618, 13.159], [4.783, 2.226, 17.87], [0.653, 5.671, 15.896], [5.381, 5.596, 14.637], [4.512, 1.515, 20.685], [10.088, 2.483, 14.25], [3.854, 4.408, 20.044]]}, "structure_after_r2SCAN": {"cell_angstrom": [10.5, 10.5, 30.0], "elements": "O O O Si O Si O Si O O O Si Si O Si O Si O O Si O O O Si Si O O O Si Si O Si O Si O Si O Si O Si O O Si O Si O O O O Si O O O O O O O O O O Si O Si O Si O O O O O Si O Hf Hf O Hf O O O O O O Hf O Hf Hf O Hf O Hf O O O O O Hf Hf Hf O O Hf O Hf O O O O Hf Hf O O O Hf O O O Hf O O Hf O O O Hf O O O O O O Hf O Hf O O O Hf O O Hf O O Hf O Tc Ce Ce Ce Ce O O O O O Ce O O O O O O O O O Ce O Tc O O O O", "tags": "111010011010001111101001000000111001010101100100101101010011110010001110222112122122121111221112111212121121212122121122212221212111212212121221111111111111111111111111111", "positions_angstrom": [[2.568, 5.999, 10.075], [2.784, 1.203, 11.813], [4.661, 0.369, 9.962], [3.048, 6.274, 8.566], [5.71, 5.578, 9.648], [3.704, 4.766, 6.1], [3.866, 1.414, 7.611], [8.333, 9.822, 12.965], [5.433, 2.191, 14.079], [5.513, 8.206, 5.486], [5.974, 3.757, 11.488], [8.765, 9.824, 6.419], [5.03, 0.634, 8.428], [2.208, 0.648, 5.662], [3.47, -0.006, 10.997], [9.479, 0.308, 12.324], [5.608, 7.112, 9.112], [8.222, 8.647, 11.841], [8.416, 1.487, 9.978], [8.962, 6.721, 6.61], [3.278, 4.883, 12.42], [8.94, 5.704, 7.889], [10.147, 10.12, 5.574], [2.185, 4.942, 11.243], [7.987, 1.631, 8.405], [7.657, 6.452, 5.639], [0.04, 3.918, 9.047], [5.44, 9.821, 7.536], [5.764, 9.775, 5.929], [8.961, 4.293, 8.686], [8.66, 9.289, 14.436], [6.94, 7.679, 11.743], [1.329, 1.577, 8.884], [3.611, 1.467, 6.011], [2.461, 5.691, 5.498], [5.447, 7.395, 14.545], [8.666, 0.412, 7.608], [9.635, 0.881, 10.826], [1.766, 6.825, 7.744], [1.199, 10.465, 9.123], [6.324, 6.992, 7.683], [8.129, 4.362, 10.062], [3.832, 9.473, 13.757], [6.371, 1.542, 8.478], [6.106, 6.777, 6.078], [10.334, 10.229, 9.955], [8.414, 3.063, 7.756], [5.112, 5.533, 5.675], [2.369, 9.81, 10.007], [1.471, 6.856, 6.135], [6.2, 8.023, 10.323], [0.624, 4.742, 14.533], [4.819, 0.511, 5.334], [0.203, 0.586, 14.912], [8.879, 8.308, 7.015], [2.553, 2.769, 14.809], [3.632, 4.993, 7.721], [3.628, 3.132, 5.688], [4.029, 9.484, 12.135], [0.125, 2.174, 11.094], [6.197, 0.816, 14.276], [6.218, 7.866, 13.166], [1.202, 9.896, 6.081], [1.726, 8.403, 5.601], [6.714, 4.89, 10.686], [1.096, 9.805, 7.685], [4.09, 7.516, 8.764], [7.354, 10.024, 5.602], [1.338, 7.195, 15.619], [2.27, 3.522, 10.409], [0.968, 2.842, 9.819], [10.402, 6.494, 5.868], [3.48, 9.922, 23.934], [8.737, 9.917, 23.946], [4.627, 1.169, 24.368], [7.528, 9.662, 20.18], [7.866, 7.934, 18.546], [-0.299, 2.917, 22.55], [8.817, 7.932, 20.727], [4.952, 6.421, 22.549], [4.623, 4.672, 24.364], [9.479, 5.6, 16.921], [3.476, 6.418, 23.934], [7.483, 2.917, 22.363], [9.199, 1.778, 15.557], [0.818, 1.169, 22.832], [9.406, 2.601, 19.552], [5.192, 1.246, 19.031], [6.361, 3.032, 18.715], [-0.167, 4.424, 18.472], [-0.296, 9.919, 22.551], [7.478, 6.421, 22.363], [1.221, 1.071, 20.533], [1.644, 1.15, 17.06], [7.017, 0.281, 12.972], [0.813, 8.168, 22.828], [7.415, 6.519, 20.191], [2.5, 3.077, 20.32], [6.144, 8.145, 20.644], [2.187, 1.174, 24.307], [2.355, 9.824, 20.19], [9.88, 8.163, 24.362], [2.149, 6.303, 20.226], [4.623, 8.169, 24.365], [7.279, 0.949, 15.502], [6.663, 1.172, 20.572], [7.441, 1.169, 24.325], [2.377, 3.076, 16.744], [3.478, 2.918, 23.936], [3.358, 7.847, 19.708], [2.226, 6.415, 22.345], [3.271, 8.694, 16.848], [0.814, 4.667, 22.829], [2.232, 9.93, 22.346], [9.297, 10.224, 19.555], [4.958, 9.922, 22.555], [7.664, 3.21, 20.274], [9.392, 10.856, 17.06], [2.183, 4.67, 24.302], [8.735, 2.915, 23.946], [-0.302, 6.416, 22.546], [3.867, 10.217, 18.911], [7.438, 8.17, 24.32], [6.068, 4.67, 22.845], [9.88, 4.666, 24.364], [6.431, 4.751, 20.815], [2.23, 2.917, 22.346], [1.087, 9.68, 18.622], [2.184, 8.171, 24.297], [5.033, 10.23, 14.567], [0.04, 1.186, 18.591], [0.583, 6.422, 18.957], [8.732, 6.415, 23.945], [9.858, 2.876, 17.039], [7.437, 4.668, 24.319], [7.487, 9.927, 22.364], [-0.41, 8.23, 19.122], [9.884, 1.166, 24.366], [1.055, 8.242, 20.742], [6.072, 1.17, 22.849], [6.535, 4.09, 16.328], [4.957, 2.919, 22.556], [6.068, 8.17, 22.846], [6.095, 7.994, 15.935], [5.428, 4.281, 17.552], [1.384, 1.643, 13.424], [4.763, 8.335, 18.085], [5.042, 4.11, 13.41], [1.338, 9.613, 16.224], [5.868, 5.76, 18.396], [7.341, 6.094, 11.648], [2.416, 10.109, 14.195], [0.655, 5.079, 11.774], [7.628, 4.178, 13.706], [8.031, 9.125, 16.549], [9.395, 6.562, 14.471], [1.303, 4.756, 16.949], [6.402, 10.114, 18.417], [3.944, 7.946, 14.27], [1.377, 2.95, 18.683], [-0.511, 8.346, 17.027], [8.61, 4.995, 19.534], [3.984, 4.712, 16.692], [0.972, 4.574, 20.74], [9.295, 4.634, 12.912], [4.227, 2.596, 17.715], [0.112, 5.993, 15.588], [5.422, 5.811, 14.604], [3.934, 1.704, 20.449], [9.884, 2.667, 13.855], [3.384, 4.781, 19.775]]}, "run_times": ["melt and quench of 2 cells with the learned potential PET-MAD, 64 runs (171 atoms): 2,659 to 7,281 s each on 4 vCPUs (AMD EPYC, Intel Xeon).", "r²SCAN relaxation, 127 runs (171 atoms): 703 to 15,956 s each on 16 vCPUs (AMD EPYC, Intel Xeon).", "HSE06 single point, 4 runs (171 atoms): 905 to 3,491 s each on 16 vCPUs (AMD EPYC, Intel Xeon).", "r²SCAN relaxation, with no result as it passed its time limit: 21,604 s on 16 vCPUs (AMD EPYC)."]}